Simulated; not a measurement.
{"formula": "La6InSb2Te3", "space_group": "C2/m", "property": "electric field gradients and quadrupole couplings", "method": {"name": "r²SCAN+rVV10", "program": "dft", "known_error": "In our tests on 74 crystals, 83 quadrupole couplings of various elements lay typically 10% from the measured ones, and within 25% four times in five, though small ones can be far off."}, "notes": ["The gradients are for atoms at rest. Vzz is the tensor's principal value of largest size. A coupling is the size of eQVzz/h, for the isotope's tabulated quadrupole moment Q (Stone, IAEA, INDC(NDS)-0833, 2021). A site's number counts its element's sites in the structure's order.", "Spin–orbit coupling is left out, which can move the gradients at and beside In, Sb and Te. In our tests it moved some heavy elements' by next to nothing, and Bi's in Bi₂Se₃ by over half."], "caution": "Some of these results are doubtful; see the notes after them.", "values": {"sites": {"La1": {"Vzz_1e21_V_per_m2": -2.2, "asymmetry": 0.28, "isotope": "139La", "quadrupole_coupling_size_MHz": 10.9, "highest_NQR_line_MHz": 2.32}, "La2": {"Vzz_1e21_V_per_m2": 0.27, "asymmetry": 0.06, "isotope": "139La", "quadrupole_coupling_size_MHz": 1.36, "highest_NQR_line_MHz": 0.292}, "La3": {"Vzz_1e21_V_per_m2": 1.87, "asymmetry": 0.65, "isotope": "139La", "quadrupole_coupling_size_MHz": 9.32, "highest_NQR_line_MHz": 1.91}, "In": {"Vzz_1e21_V_per_m2": 7.97, "asymmetry": 0.14, "isotope": "115In", "quadrupole_coupling_size_MHz": 149, "highest_NQR_line_MHz": 24.8}, "Sb": {"Vzz_1e21_V_per_m2": 1.96, "asymmetry": 0.06, "Vzz_axis": "at 55° to its shortest bond (to La)", "isotope": "121Sb", "quadrupole_coupling_size_MHz": 25.8, "highest_NQR_line_MHz": 7.72}, "Te1": {"Vzz_1e21_V_per_m2": -3.16, "asymmetry": 0.24}, "Te2": {"Vzz_1e21_V_per_m2": -2.07, "asymmetry": 0.73}}}, "structure": {"cell": {"a": 20.092, "b": 4.561, "c": 9.288, "beta": 103.29}, "sites": [["La", "4i", 0.164, 0, 0.0873], ["La", "4i", 0.1686, 0, 0.5782], ["La", "4i", 0.4987, 0, 0.7528], ["In", "2a", 0, 0, 0], ["Sb", "4i", 0.3328, 0, 0.6652], ["Te", "2c", 0, 0, 0.5], ["Te", "4i", 0.3318, 0, 0.1672]], "relaxed_in": "r²SCAN+rVV10", "starting_structure": "a calculated one from the Alexandria database"}, "ground_state": {"method": "r²SCAN+rVV10", "program": "dft", "energy_above_hull_meV_per_atom": 32, "magnetic_order": "none"}, "notes_on_the_results": {"notes": ["By Löwdin's projections, Sb's p orbital along the axis of Vzz holds 1.30 electrons, and the two across it 1.29 each on average. These counts move charge from anions to cations, so they compare only between sites with like neighbours, and to about 0.03 electron. In our tests an imbalance of under 0.2 electron followed the gradient poorly.", "At La1, La2, La3, In, Te1 and Te2, a coarser mesh of k-points may change the gradient by up to a quarter, or by 0.04 × 10²¹ V/m² where it is small."]}, "run_times": {"this_property": ["r²SCAN+rVV10 single point with electric field gradients, 2 runs (12 atoms): 25 s (240 k-points) and 42 s (576 k-points) on 16 vCPUs (AMD EPYC).", "r²SCAN+rVV10 single point (12 atoms, 240 k-points): 33 s on 16 vCPUs (AMD EPYC).", "Together these used 27 vCPU-minutes."]}}